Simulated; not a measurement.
{"what": "The passage of one Zr atom through graphene with a divacancy whose 4 rim atoms are replaced by O.", "series": ["Metals through graphene with a divacancy whose 4 rim atoms are replaced by O (the metal changes)", "Zr through openings in graphene (the opening changes)"], "method": "Plane-wave PAW DFT in our DFT code, with a smooth cutoff about 540 eV, Gaussian smearing of 0.05 eV, a dipole correction and a search for lower electronic states at each minimum and top. Structures, and every value that names no other method, are from r²SCAN+rVV10 on a shifted 2×2 k-mesh, at its own lattice constant. The values of HSE06+rVV10, rev-vdW-DF2, RPBE are single points at those structures, and not their own minima or saddles. HSE06's rVV10 has our DFT code's own fitted damping. RPBE has no dispersion. Each value under energies includes the change that r²SCAN+rVV10 gave on a shifted 4×4 k-mesh. The periodic cell is neutral, with one guest, and the sheet free-standing, with no substrate, metal film or field. Energies are static, with no zero-point or thermal terms, and with collinear spin and no spin–orbit coupling.", "search": "The learned potential PET-MAD-S 1.6 proposed the structures: it dropped the atom on up to ten spots of each face (or of one, where they're alike) and put it at 16 random places in the sheet, all within 2.5 Å of the defect's middle, and relaxed 15 ways through, of which 3 had their minima relaxed in DFT. The minima and tops given here were then relaxed in r²SCAN+rVV10, with every atom free and the cell fixed, the tops by a climbing elastic band. The atom was also dropped into the widest channel in r²SCAN+rVV10 itself. The path is the lowest over all those hops, which may be joined through copies by symmetry. Hops that looked far lower than the highest weren't climbed. No path was tried on which the atom stays behind in place of one of the sheet's, so a lower route may exist. The hops include a band down the opening's middle, which r²SCAN+rVV10 climbed with no proposal.", "lab_check": "The barriers are unchecked, as we found no measured one for a metal's passage through a known opening. Against related measurements, mostly on supported sheets or bulk crystals, r²SCAN+rVV10 missed two of our marks. Taking a top under the free atom's energy plus 0.3 eV as passable, it gave 4 of 5 reported outcomes (3 of them inferred with DFT's help), but not the only one that was blocked, Au at bilayer silica. For K on graphene it gave a binding 46% (0.46 eV) stronger, and a height just over 7% lower, than those on graphite, against marks of 25% and 7%. It met our marks on 6 bond lengths in graphene's holes (1.2% off on average; 4 are EXAFS fits of N-doped carbon powders) and on adatoms' sites and magnetism (5 of 6 right, but not Co's site).", "known_errors": "The search can miss a lower path or minimum. A second one, with other random starts and twice the effort, moved 5 of 58 random cases' barriers by over 0.1 eV: one down by 0.4 eV (53%), and four up by 8 to 14%. Another learned potential led DFT to a barrier over 0.1 eV lower in 2 of 27 (by 4 to 5%), and to such a deeper minimum in 1 of 28 (by 7% of its binding). Cells about twice as large moved 10 barriers by 0.05 eV on average (1.5% of their mean, but 45% of the smallest), and their binding energies by up to 7%, though the cases that depend most on the k-mesh weren't among them. In 4 cases VASP, on the same structures, differed by up to 0.02 eV in the barrier (at most 8%) and up to 0.13 eV in the binding energy (29% of that one).", "definitions": "A minimum counts if the guest has pulled none of the sheet's atoms from its place and lies within 3.3 Å of the defect's axis, or else only where no other was found. A landing is the lowest such one that an atom dropped from that side relaxed into, which can lie within the sheet, or at which the proposed paths stopped at over 0.5 Å from the middle on that side, if the way from there has the same top. A barrier is the path's top over that landing, so it leaves out the energy to get away again afterwards. The binding energy is the free atom's and the empty sheet's, less that of the deepest minimum that counts, which needn't lie on the path. A height is over the sheet's middle plane, as that lies about the atom. The solid metal is hcp Zr.", "empty_sheet": {"cell": "C66O4", "unstrained_lattice_constant_A": 2.455, "faces_are_alike": true, "widest_straight_channel_radius_to_the_nuclei_A": 1.9, "buckling_A": 0.01, "cell_moment_muB": {"r²SCAN+rVV10": 0.0, "HSE06+rVV10": 0.0, "rev-vdW-DF2": 0.0, "RPBE": 0.0}, "work_function_of_the_upper_face_eV": 3.96, "about": "This is the lowest form that was found from starts near the plain cut. One whose atoms have hopped to other sites could be lower.", "largest_move_as_the_opening_relaxed_A": 0.1}, "free_atom_moment_muB": {"r²SCAN+rVV10": 4.0, "HSE06+rVV10": 4.0, "rev-vdW-DF2": 2.0, "RPBE": 2.0}, "outcome": "In r²SCAN+rVV10 the opening holds the atom 3.7 eV more tightly than the perfect sheet does, so getting away costs more than passing.", "energies": {"barrier_from_above_eV": {"r²SCAN+rVV10": 1.56, "HSE06+rVV10": 1.5, "rev-vdW-DF2": 1.33, "RPBE": 1.23}, "binding_energy_eV": {"r²SCAN+rVV10": 5.55, "HSE06+rVV10": 5.47, "rev-vdW-DF2": 5.69, "RPBE": 4.92}, "top_over_the_free_atom_eV": {"r²SCAN+rVV10": -3.98, "HSE06+rVV10": -3.97, "rev-vdW-DF2": -4.36, "RPBE": -3.69}, "deepest_minimum_over_the_solid_metal_eV": {"r²SCAN+rVV10": 0.41}, "top_over_the_solid_metal_eV": {"r²SCAN+rVV10": 1.98}, "deepest_minimum_over_an_adatom_on_the_perfect_sheet_eV": {"r²SCAN+rVV10": -3.68, "HSE06+rVV10": -3.46, "rev-vdW-DF2": -3.54, "RPBE": -3.53}, "top_over_an_adatom_on_the_perfect_sheet_eV": {"r²SCAN+rVV10": -2.12, "HSE06+rVV10": -1.96, "rev-vdW-DF2": -2.21, "RPBE": -2.3}}, "agreement": {"barrier_from_above": "The 4 functionals span 0.33 eV (21% of r²SCAN+rVV10's value), and agree on the sign.", "binding_energy": "The 4 functionals span 0.77 eV (14% of r²SCAN+rVV10's value), and agree on the sign.", "top_over_the_free_atom": "The 4 functionals span 0.67 eV (17% of r²SCAN+rVV10's value), and agree on the sign."}, "rates": {"about": "log₁₀ of the passages a second of an atom at the upper landing, by Arrhenius's law with an assumed, and not calculated, attempt frequency of 10¹³ per second. It leaves out getting away on the far side, and the atom's leaving by easier ways.", "at_100_C": {"r²SCAN+rVV10": -8.1, "HSE06+rVV10": -7.3, "rev-vdW-DF2": -5.0, "RPBE": -3.6, "spread_in_decades": 4.5}, "at_400_C": {"r²SCAN+rVV10": 1.3, "HSE06+rVV10": 1.8, "rev-vdW-DF2": 3.0, "RPBE": 3.8, "spread_in_decades": 2.5}}, "landing_from_above": {"height_A": 0.38, "nearest_neighbours_A": {"O": [2.01, 2.01], "C": [2.22, 2.22, 2.61, 2.61, 2.62]}, "guest_hirshfeld_moment_muB": 0.0, "guest_bader_charge_e": 2.3, "sheet_bonds_opened": ["C–O from 1.38 to 2.61 Å", "C–O from 1.38 to 2.61 Å"], "largest_move_of_a_sheet_atom_A": 1.35, "cell_moment_muB": {"r²SCAN+rVV10": 0.0, "HSE06+rVV10": 0.0, "rev-vdW-DF2": 0.0, "RPBE": 0.0}, "work_function_of_the_upper_face_eV": 4.05}, "top_of_the_path": {"height_A": -1.23, "nearest_neighbours_A": {"O": [1.91, 1.98], "C": [2.13, 2.17, 2.53]}, "guest_hirshfeld_moment_muB": 0.0, "guest_bader_charge_e": 2.2, "sheet_bonds_opened": ["C–O from 1.38 to 2.49 Å", "C–O from 1.38 to 2.62 Å"], "largest_move_of_a_sheet_atom_A": 1.94, "cell_moment_muB": {"r²SCAN+rVV10": 0.0, "HSE06+rVV10": 0.0, "rev-vdW-DF2": 0.0, "RPBE": 0.0}, "work_function_of_the_upper_face_eV": 3.49, "energy_of_bending_the_sheet_alone_eV": 7.94}, "lower_minimum_with_an_atom_of_the_sheet_out_of_its_place": {"under_the_deepest_that_counts_eV": 0.85, "height_A": -0.04, "from_the_axis_A": 0.84, "nearest_neighbours_A": {"O": [1.76, 2.23, 2.38], "C": [2.18, 2.35, 2.63]}, "sheet_bonds_opened": ["C–O from 1.38 to 3.22 Å", "C–O from 1.38 to 3.17 Å"]}, "path": {"about": "From above to below, in r²SCAN+rVV10, without the finer mesh. Energies count from the landing from above, and the images' include the smearing's entropy.", "steps": [{"minimum_eV": 0.0, "height_A": 0.38, "nearest_neighbours_A": {"O": [2.01, 2.01], "C": [2.22, 2.22, 2.61, 2.61, 2.62]}}, {"hop": "a copy of another by symmetry", "top_eV": 1.57, "images_height_A": [0.38, -0.01, -0.93, -1.09, -1.21, -1.23, -0.67, -0.32, -0.01], "images_eV": [0.0, 0.26, 1.08, 1.02, 1.27, 1.57, 0.96, 0.44, 0.29], "images_cell_moment_muB": [0, 0, 0, 0, 0, 0, 0, 0, 0], "its_dips_relaxed": [{"minimum_eV": 0.97, "height_A": -1.07, "nearest_neighbours_A": {"O": [1.96, 1.96], "C": [2.16, 2.16, 2.39]}}]}, {"minimum_eV": 0.29, "height_A": 0.01, "nearest_neighbours_A": {"O": [2.06, 2.06], "C": [2.13, 2.13, 2.48, 2.66, 2.66]}}, {"hop": "climbed", "top_eV": 1.57, "images_height_A": [0.01, 0.32, 0.67, 1.23, 1.21, 1.09, 0.93, 0.01, -0.38], "images_eV": [0.29, 0.44, 0.96, 1.57, 1.27, 1.02, 1.08, 0.26, 0.0], "images_cell_moment_muB": [0, 0, 0, 0, 0, 0, 0, 0, 0], "its_dips_relaxed": [{"minimum_eV": 0.97, "height_A": 1.07, "nearest_neighbours_A": {"O": [1.96, 1.96], "C": [2.16, 2.16, 2.39]}}]}, {"minimum_eV": 0.0, "height_A": -0.38, "nearest_neighbours_A": {"O": [2.01, 2.01], "C": [2.22, 2.22, 2.61, 2.61, 2.62]}}], "higher_paths_tops_eV": [1.64, 1.64, 1.64, 1.75, 3.88]}, "structures": {"about": "Cartesian positions in Å, from r²SCAN+rVV10, of the guest and of 24 of the sheet's atoms about its way.", "cell": [[14.728, 0.0, 0.0], [-7.364, 12.755, 0.0], [0.0, 0.0, 14.0]], "empty": ["C -1.78 2.49 0.00", "O -0.58 1.81 0.00", "C -3.06 4.60 0.00", "C -1.82 3.88 0.00", "O 0.58 -1.81 0.00", "C 1.78 -2.49 0.00", "O 1.86 0.41 0.00", "C 3.04 -0.30 0.00", "C 0.63 2.48 0.00", "C 1.84 1.78 0.00", "C -0.59 4.62 0.00", "C 0.63 3.90 0.00", "C 2.98 -1.72 0.00", "C 3.06 2.49 0.00", "C -4.27 -0.37 0.00", "C -4.30 -1.79 0.00", "C -3.06 -2.49 0.00", "C -3.04 0.30 0.00", "O -1.86 -0.41 0.00", "C -4.24 2.45 0.00", "C -2.98 1.72 0.00", "C -0.63 -3.90 0.00", "C -1.84 -1.78 0.00", "C -0.63 -2.48 0.00"], "landing_from_above": ["Zr -0.93 0.54 0.09", "C -1.90 2.48 0.58", "O -0.20 1.80 -1.29", "C -3.08 4.60 0.25", "C -1.85 3.85 0.27", "O 0.59 -1.85 -0.32", "C 1.81 -2.50 -0.18", "O 1.90 0.41 -0.30", "C 3.07 -0.31 -0.17", "C 0.71 2.46 -0.56", "C 1.90 1.80 -0.24", "C -0.62 4.56 -0.01", "C 0.61 3.87 -0.21", "C 3.00 -1.73 -0.16", "C 3.09 2.50 -0.01", "C -4.26 -0.32 0.27", "C -4.26 -1.74 -0.02", "C -3.05 -2.46 -0.23", "C -3.10 0.40 0.58", "O -1.66 -0.72 -1.30", "C -4.36 2.52 0.39", "C -3.15 1.82 0.59", "C -0.62 -3.93 -0.04", "C -1.78 -1.85 -0.58", "C -0.61 -2.55 -0.27"], "top_of_the_path": ["Zr -1.45 0.86 -1.92", "C -2.17 2.70 -1.00", "O -0.04 1.44 -0.77", "C -3.12 4.65 -0.01", "C -1.95 3.95 -0.45", "O 0.62 -1.89 -0.31", "C 1.81 -2.50 -0.01", "O 1.95 0.41 0.06", "C 3.10 -0.31 0.12", "C 0.77 2.38 -0.30", "C 1.96 1.78 0.08", "C -0.64 4.58 -0.32", "C 0.60 3.83 -0.23", "C 3.02 -1.73 0.06", "C 3.12 2.50 0.30", "C -4.31 -0.28 -0.44", "C -4.26 -1.74 -0.42", "C -3.03 -2.51 -0.46", "C -3.25 0.57 -0.80", "O -1.48 -1.11 -1.76", "C -4.43 2.58 -0.04", "C -3.33 1.97 -0.63", "C -0.62 -3.92 0.17", "C -1.71 -2.01 -0.81", "C -0.58 -2.58 -0.24"]}, "run_times": ["relaxation with r²SCAN+rVV10 in our DFT code (2 atoms): 4 s on 8 vCPUs (AMD EPYC).", "starting structures, relaxed by the learned potential PET-MAD-S 1.6 (70 atoms): 58 s on 4 vCPUs (AMD EPYC).", "r²SCAN+rVV10 relaxations in our DFT code, with searches for lower electronic states, 14 runs (70 to 71 atoms): 95 to 1,021 s each on 16 vCPUs (AMD EPYC, AMD EPYC 9755, Intel Xeon).", "a search for resting places and paths, by the learned potential PET-MAD-S 1.6 (71 atoms): 1,438 s on 8 vCPUs (AMD EPYC).", "r²SCAN+rVV10 climbing elastic band in our DFT code, with a search for lower electronic states at its top, 7 runs (71 atoms): 372 to 3,639 s each on 16 vCPUs (AMD EPYC, Intel Xeon).", "single points in our DFT code, with searches for lower electronic states, by r²SCAN+rVV10, rev-vdW-DF2, RPBE, 4 runs (1 to 71 atoms): 183 to 1,032 s each on 16 vCPUs (AMD EPYC, Intel Xeon).", "HSE06+rVV10 single point in our DFT code, started from r²SCAN+rVV10's, with searches for lower electronic states, 2 runs (71 atoms): 46 to 48 s each on one H100.", "single points in our DFT code, with searches for lower electronic states, by r²SCAN+rVV10 (70 atoms): 456 s on 16 vCPUs (Intel Xeon).", "HSE06+rVV10 single point in our DFT code, started from r²SCAN+rVV10's, with searches for lower electronic states, 2 runs (1 to 70 atoms): 20 to 37 s each on one H200.", "r²SCAN+rVV10 single points of the free atom in our DFT code, from 2 starts of its spin, with searches for lower electronic states (1 atoms): 683 s on 8 vCPUs (Intel Xeon).", "rev-vdW-DF2 single points of the free atom in our DFT code, from 2 starts of its spin, with searches for lower electronic states (1 atoms): 201 s on 8 vCPUs (AMD EPYC).", "RPBE single points of the free atom in our DFT code, from 2 starts of its spin, with searches for lower electronic states (1 atoms): 250 s on 8 vCPUs (Intel Xeon).", "HSE06+rVV10 single points of the free atom in our DFT code, from 2 starts of its spin, with searches for lower electronic states (1 atoms): 509 s on 8 vCPUs (AMD EPYC).", "r²SCAN+rVV10 relaxation of the solid metal in our DFT code (2 atoms): 24 s on 8 vCPUs (AMD EPYC)."]}